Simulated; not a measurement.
{"material": "amorphous In₇₄W₁₅Sn₁₁ oxide", "family": "amorphous oxide semiconductors", "design": {"base": "In", "second": "Sn", "second_percent": 11, "third": "W", "third_percent": 15, "fourth": null, "fourth_percent": 0}, "nominal_atomic_percent": {"In": 26.62, "O": 64.03, "Sn": 3.96, "W": 5.4}, "method": "The learned potential PET-MAD-S 1.6 cooled 6 melts of about 98 atoms (starting temperature 3000 to 3500 K) at 66 to 230 K/ps, with its pressure corrected to DFT's, to 45% of their starting temperature, and then to 300 K in a few ps. r²SCAN+rVV10 then relaxed each glass's atoms and volume at 0 K. Springs kept the hot anions from pairing. So fast a quench leaves more disorder than a real glass has, and the composition may really crystallise or unmix. VASP then calculated the cells in r²SCAN+rVV10 at one k-point, without spin. A cell counts as relaxed if no force is over 0.15 eV/Å. A learned potential proposes how the ions follow a strain or a field, and directions in which it slides are pinned. That can leave one cell's modulus a fifth too high. The moduli are Voigt's averages, an upper bound. Neighbours are counted within 1.32 times the cation's usual distance to its three nearest anions, and their means are over the cations. The mean bond length averages each kind of bond's median. The formation energy is from the elements' crystals and molecules, whose runs had their own cutoff and k-meshes, with no correction. The electrons' responses are plain r²SCAN's. ε∞ is from our DFT code, by perturbation theory on a 3×3×3 mesh, with the cells as VASP had relaxed them. The ions' part of κ is VASP's, with Born charges from a finite field at one k-point. The spectrum is VASP's, of independent electrons on a 3×3×3 mesh, with the empty bands raised by HSE06's shift. Tauc's line is fitted where α is 30,000 to 200,000 per cm, and no gap is given where it ends well below the cells' lowest transitions. The index is at 633 nm, from our DFT code's ε∞, with that spectrum's dispersion.", "check_against_measurements": {"summary": "Against measurements on dense films and bulk glasses of oxides and oxynitrides, this method's mean error, and its root-mean-square error in a change, were: density 1% low and 5% (45 cases); Young's modulus 18% low and 21% (29 cases); index 1% high and 3% (34 cases); dielectric constant κ 3% low and 37% (76 cases); Tauc gap 13% low and 23% (31 cases, and 1 with no value). Over amorphous materials of all sorts, they were 1% high and 2% for 50 bond lengths, and 1% high and 13% for 53 coordination numbers. No formation energy or thermal conductivity was compared. Those cases had ε∞ from VASP's finite field at one k-point, so the index and κ with our DFT code's ε∞ haven't been compared with measurements.", "properties": {"density": {"bar": "met", "least_change_taken_as_resolved": "12%"}, "Young's modulus": {"bar": "missed, with an error in a change of 21% (23% among films), against a bar of 11% and 64% for predicting no change", "least_change_taken_as_resolved": "26%"}, "refractive index": {"bar": "missed, with an error in a change of 4.1% among films, against a bar of 3.5% and 19% for predicting no change", "least_change_taken_as_resolved": "7%"}, "dielectric constant κ": {"bar": "missed, with an error in a change of 37% (45% among films), against a bar of 15% and 90% for predicting no change", "least_change_taken_as_resolved": "57%"}, "mean bond length": {"bar": "missed, with an error in a change of 2.7% among films, against a bar of 2% and 22% for predicting no change", "least_change_taken_as_resolved": "4%"}, "mean coordination number": {"bar": "missed, with an error in a change of 13% (15% among films), against a bar of 10% and 69% for predicting no change", "least_change_taken_as_resolved": "17%"}}}, "density_g_per_cm3": {"mean": 6.867, "standard_error": 0.104, "cells": 6}, "youngs_modulus_gpa": {"mean": 97.54, "standard_error": 4.159, "cells": 6}, "refractive_index": {"mean": 2.135, "standard_error": 0.025, "cells": 4}, "static_dielectric_constant": {"mean": 16.976, "standard_error": 1.31, "cells": 4}, "tauc_gap_ev": {"mean": 2.987, "standard_error": 0.11, "cells": 4}, "mean_coordination": {"mean": 5.621, "standard_error": 0.046, "cells": 6}, "mean_bond_length_angstrom": {"mean": 2.101, "standard_error": 0.003, "cells": 6}, "formation_energy_ev_per_atom": {"mean": -1.88, "standard_error": 0.009, "cells": 6}, "reuss_lower_bound_on_youngs_modulus_gpa": 90.343, "neighbours": {"In": {"O": {"number": 5.641, "median_distance_angstrom": 2.151}}, "O": {"In": {"number": 2.34, "median_distance_angstrom": 2.151}, "Sn": {"number": 0.356, "median_distance_angstrom": 2.064}, "W": {"number": 0.457, "median_distance_angstrom": 1.874}}, "Sn": {"O": {"number": 5.826, "median_distance_angstrom": 2.064}}, "W": {"O": {"number": 5.375, "median_distance_angstrom": 1.874}}}, "spectrum": {"note": "Near and below the gap it includes the defect states that so fast a quench leaves.", "photon_energy_ev": [2.0, 2.5, 3.0, 3.5, 4.0, 4.5, 5.0, 5.5, 6.0], "epsilon_2": [0.0, 0.002, 0.061, 0.278, 0.779, 1.346, 2.309, 2.984, 3.363]}, "notes_on_the_results": {"remarks": ["1 of the 6 melts showed Bragg peaks at first, and ended amorphous only when cooled again, faster.", "HSE06's highest filled and lowest empty levels at Γ, which may be a defect's, lie 2.86, 2.77, 2.87, 2.52 eV apart in the cells. It puts the six levels on each side of the gap 1.08 eV further apart, on average, than r²SCAN does.", "Tauc's line is fitted to the cells' mean r²SCAN spectrum of independent electrons, raised by that much, where α is 30,000 to 200,000 cm⁻¹. α first reaches 10,000 cm⁻¹ at 3.25 eV and 100,000 cm⁻¹ at 4.35 eV.", "The cells' own indices are 2.159, 2.064, 2.181, 2.133, and those cells' mean density is 6.809 g/cm³."]}, "run_times": ["r²SCAN response to a field in our DFT code, 4 runs (97 to 101 atoms): 32 to 36 s each on one H100."]}